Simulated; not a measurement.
{"formula": "Sc3Zn2", "space_group": "P4/mmm", "property": "a calculation that gave no result", "of": {"calculation": "magnetocrystalline anisotropy", "settings": {"functional": "r2SCAN", "self-consistent": false}}, "method": {"name": "magnetocrystalline anisotropy, for the crystal as relaxed in r²SCAN", "program": "dft"}, "notes": ["The remaining notes are on the crystal's structure and ground state.", "r²SCAN can give a metal moments that are too large, or that the real one lacks, and can choose the wrong order."], "caution": "The crystal's structure or ground state is in some doubt; see the notes after the results.", "structure": {"cell": {"a": 3.329, "c": 17.935}, "sites": [["Sc", "1a", 0, 0, 0], ["Sc", "1d", 0.5, 0.5, 0.5], ["Sc", "2g", 0, 0, 0.1856], ["Sc", "2g", 0, 0, 0.3721], ["Zn", "2h", 0.5, 0.5, 0.0931], ["Zn", "2h", 0.5, 0.5, 0.2796]], "relaxed_in": "r²SCAN", "starting_structure": "a calculated one from the Alexandria database"}, "ground_state": {"method": "r²SCAN", "program": "dft", "energy_above_hull_meV_per_atom": 29, "magnetic_order": "ferromagnetic", "kind_of_order_is_decided_in_this_method": false}, "notes_on_the_results": {"notes": ["The anisotropy is not settled, since the spins' response to spin–orbit coupling could not be solved.", "The remaining notes are on the crystal's structure and ground state.", "The magnetic order is undecided, since the lowest states are too close to rank with confidence."]}, "run_times": {"this_calculation": ["r²SCAN single point with force-theorem magnetic anisotropy, stopped by an error (10 atoms, 363 k-points, spin-polarised): 43 s on 16 vCPUs (AMD EPYC)."]}}